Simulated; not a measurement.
{"formula": "Ca4MgS5", "space_group": "Immm", "property": "Seebeck coefficient against doping and temperature", "of": {"carriers": "holes"}, "method": {"name": "Boltzmann equation at a constant relaxation time, on HSE06's bands with spin–orbit coupling, as our own script fitted them to its levels and r²SCAN's", "program": "The DFT code and BoltzTraP2 26.3.1", "known_error": "In our only tests with gaps over 1 eV in r²SCAN, on three oxides and TiCoSb, whose gaps reach 2.2 eV, it fell short of all 14 measured coefficients, typically by a third. Our checks add no k-points between the lines that a note describes, so a value can occasionally be off by several times what they show, above all where many bands cross near an edge, as in a supercell."}, "notes": ["Each mass is that of one parabolic band with as many holes and the same conductivity or Seebeck coefficient.", "The values without an axis are for grains of all orientations side by side.", "While one sign of carrier conducts, the coefficient depends on how the relaxation time changes with energy, and not on its length. The second set of values has scattering in proportion to the density of states, which in doped crystals missed measurements by more, nearly always falling short, and sometimes had the wrong sign.", "Doping only moves the Fermi level in the static crystal's bands, which is crude at 10²¹ per cm³. Phonon drag and polarons are left out, and whether the crystal can be so doped or so heated isn't calculated.", "The remaining notes are on the crystal's structure and ground state.", "The gap in r²SCAN is typically 20 to 30% too narrow, by our tests."], "values": {"net_doping_per_cm3": [1e+18, 1e+19, 1e+20, 1e+21], "seebeck_coefficient_microvolt_per_K": {"300 K": [511, 318, 154, 53], "600 K": [634, 436, 249, 97], "900 K": [697, 500, 306, 134]}, "seebeck_coefficient_with_scattering_by_density_of_states_microvolt_per_K": {"300 K": [420, 230, 86, 24], "600 K": [543, 347, 168, 49], "900 K": [612, 415, 225, 73]}, "seebeck_coefficient_by_axis_microvolt_per_K": {"a": {"300 K": [526, 332, 161, 58], "600 K": [647, 449, 260, 106], "900 K": [711, 513, 319, 144]}, "b": {"300 K": [493, 301, 144, 54], "600 K": [623, 426, 241, 98], "900 K": [692, 494, 301, 133]}, "c": {"300 K": [524, 330, 158, 46], "600 K": [634, 436, 246, 83], "900 K": [689, 491, 296, 119]}}, "conductivity_over_relaxation_time_1e18_per_ohm_m_s": {"300 K": [0.031, 0.31, 2.8, 24], "600 K": [0.027, 0.27, 2.6, 23], "900 K": [0.024, 0.24, 2.4, 21]}, "conductivity_over_relaxation_time_by_axis_1e18_per_ohm_m_s": {"a": {"300 K": [0.026, 0.26, 2.6, 25], "600 K": [0.025, 0.25, 2.5, 24], "900 K": [0.024, 0.24, 2.4, 23]}, "b": {"300 K": [0.041, 0.39, 3.3, 25], "600 K": [0.031, 0.31, 2.9, 24], "900 K": [0.027, 0.27, 2.6, 23]}, "c": {"300 K": [0.027, 0.27, 2.6, 23], "600 K": [0.025, 0.25, 2.4, 20], "900 K": [0.022, 0.22, 2.1, 18]}}, "fermi_level_below_the_valence_band_top_eV": {"300 K": [-0.08, -0.02, 0.06, 0.23], "600 K": [-0.23, -0.11, 0.02, 0.22], "900 K": [-0.42, -0.24, -0.05, 0.19]}, "conductivity_mass_in_electron_masses": {"300 K": [0.9, 0.91, 0.99, 1.2], "600 K": [1.0, 1.0, 1.1, 1.2], "900 K": [1.2, 1.2, 1.2, 1.3]}, "seebeck_mass_in_electron_masses": {"300 K": [1.1, 1.2, 1.4, 1.8], "600 K": [1.5, 1.5, 1.6, 1.7], "900 K": [1.6, 1.6, 1.6, 1.7]}, "highest_power_factor_over_relaxation_time_1e10_W_per_m_K2_s": {"300 K": 8.4, "600 K": 23, "900 K": 38}, "doping_at_that_power_factor_per_cm3": {"300 K": 5e+20, "600 K": 5e+20, "900 K": 8e+20}, "seebeck_coefficient_at_that_power_factor_microvolt_per_K": {"300 K": 82, "600 K": 133, "900 K": 151}, "with_a_coefficient_of_at_least_100_microvolt_per_K": {"highest_power_factor_over_relaxation_time_1e10_W_per_m_K2_s": {"300 K": 8.1}, "doping_at_that_power_factor_per_cm3": {"300 K": 3e+20}, "seebeck_coefficient_at_that_power_factor_microvolt_per_K": {"300 K": 100}}, "gap_of_these_bands_eV": 3.5}, "structure": {"cell": {"a": 3.95, "b": 5.636, "c": 19.79}, "sites": [["Ca", "4i", 0, 0, 0.1969], ["Ca", "4i", 0, 0, 0.4019], ["Mg", "2a", 0, 0, 0], ["S", "2d", 0.5, 0, 0.5], ["S", "4j", 0.5, 0, 0.0919], ["S", "4j", 0.5, 0, 0.2992]], "relaxed_in": "r²SCAN", "starting_structure": "a calculated one from the Alexandria database"}, "ground_state": {"method": "r²SCAN", "program": "dft", "energy_above_hull_meV_per_atom": 28, "magnetic_order": "none"}, "notes_on_the_results": {"notes": ["The bands are r²SCAN's, corrected by a fit to HSE06's own levels at 46 k-points. Near the edges the fit misses a point that is left out of it by about 2 meV, on average.", "The bands have a gap of 3.50 eV, against a gap of 2.90 eV in r²SCAN with spin–orbit coupling.", "Within 0.3 eV of their top, the valence bands have maxima at Γ (one valley), at Γ (one valley, 0.03 eV lower) and at Γ (one valley, 0.12 eV lower).", "The sums count the calculated bands' states within 1.2 eV of the band edges, with BoltzTraP2's limit on the Fermi function's argument (fd._FD_XMAX) set to 60. For the second set, our script finds the mean squared velocity at each energy in bins of 0.005 meV, on up to eight randomly shifted k-meshes.", "BoltzTraP2 interpolated the bands from 500 k-points that symmetry leaves distinct, and misses further points near the edges by about 1 meV. The crystal's lattice planes lie up to 9.9 Å apart, so each k-point near a band edge was put on a line of 16 across the zone, at right angles to those planes. As a check, the sums were repeated with lines of half as many, and with a Fourier series that is smoother from one line to the next, each time with other random shifts. That changes the given tables of Seebeck coefficients and conductivities by 1% or less, with a coefficient's size taken as at least 86 μV/K and at most 500.", "The highest power factor is sought among the dopings of 10¹⁷ to 10²¹ per cm³ that give the coefficient the carriers' own sign, and leave the Fermi level within 0.5 eV of the gap. At 300 K its coefficient is under 100 μV/K in size, so the carriers' own conduction of heat would leave a poor thermoelectric."]}, "run_times": {"this_property": ["r²SCAN+SOC single point with band energies, 4 runs (10 atoms, 40 k-points): from 6 s (bands at 9 k-points) to 32 s (bands at 72 k-points) on 16 vCPUs, summing to 77 s.", "r²SCAN+SOC single point with band energies (10 atoms, 40 k-points, bands at 4 k-points): 16 s on 4 vCPUs (Intel Xeon).", "Gaussian-process model of a hybrid's correction to the bands, 3 runs: 1 s each on 4 vCPUs (AMD EPYC), summing to 3 s.", "HSE06+SOC single point with band energies, 2 runs (10 atoms, 25 k-points, light settings): 46 s (bands at 16 k-points) and 67 s (bands at 21 k-points) on 16 vCPUs (AMD EPYC).", "r²SCAN+SOC single point with band energies, 2 runs (10 atoms, 40 k-points, bands at 161 k-points): 64 s to 2.1 min each on 16 vCPUs (Intel Xeon).", "BoltzTraP2, band interpolation and Boltzmann transport, 3 runs (10 atoms, 11 bands): from 36 s to 47 s (both of those: 500 irreducible k-points) on 4 vCPUs (Intel Xeon), summing to 2.0 min.", "BoltzTraP2, band interpolation and search for valleys (10 atoms, 11 bands, 184 irreducible k-points): 8 s on 4 vCPUs (Intel Xeon).", "Together these used 1.9 vCPU-hours."]}}